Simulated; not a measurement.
{"formula": "AgBi2US6", "space_group": "R3", "property": "altermagnetism and spin splitting", "method": {"name": "r²SCAN+rVV10", "program": "dft", "known_error": "Its classing of a given order agreed with a second analysis for all 137 antiferromagnets in our tests, so it is as sure as the calculated order and structure."}, "notes": ["The values leave out spin–orbit coupling.", "The remaining notes are on the crystal's structure and ground state.", "A partly filled 5f shell has several states in r²SCAN, and a calculation can end in one that is up to 0.1 eV per atom above the lowest, with another gap and another ranking of the magnetic orders.", "The moments on uranium are the spins alone, without the orbital moment, which opposes the spin and is usually as large or larger. The real moments on uranium, and their order, may be quite different, or they may vanish.", "r²SCAN puts the filled 5f levels of uranium too high and the empty ones too low, so the real gap may be much wider than r²SCAN's.", "The ground state's two gaps alone don't show whether spin–orbit coupling has inverted the bands.", "With spin–orbit coupling a gap in r²SCAN+rVV10 is usually too narrow, unless the bands are inverted, so it needn't be nearer the real one than the gap without.", "r²SCAN+rVV10 can choose the wrong magnetic order, or give one to a crystal that really has none."], "values": {"is_altermagnet": false, "largest_spin_moment_within_a_sphere_μB": 1.22}, "structure": {"cell": {"a": 6.936, "c": 18.153}, "sites": [["Ag", "3a", 0, 0, 0], ["Bi", "3a", 0, 0, 0.208], ["Bi", "3a", 0, 0, 0.7168], ["U", "3a", 0, 0, 0.5187], ["S", "9b", 0.0076, 0.6287, 0.7762], ["S", "9b", 0.0166, 0.3035, 0.6103]], "relaxed_in": "r²SCAN+rVV10", "starting_structure": "a calculated one from the Alexandria database"}, "ground_state": {"method": "r²SCAN+rVV10", "program": "dft", "energy_above_hull_meV_per_atom": 48, "magnetic_order": "antiferromagnetic"}, "notes_on_the_results": {"notes": ["In the calculated order, spins are parallel out to 6.94 Å, and opposed in all of the U–U pairs at 7.26 Å and in all at 10.04 Å. The real crystal's pattern can be another.", "It isn't an altermagnet, since a translation takes one spin's atoms to the other's, which makes the two spins' bands the same at every k-point. None of the orders that were searched is one."]}}